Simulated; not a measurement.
{"formula": "CaCo2O4", "space_group": "Pnma", "property": "electric field gradients and quadrupole couplings", "method": {"name": "r²SCAN+U (U = 2.3 eV on Co)", "program": "dft", "known_error": "In our tests on 74 crystals, none a known magnet or with a U, 83 quadrupole couplings lay typically 10% from the measured ones, but small ones can be far off, and in four salts with nearly degenerate d orbitals Fe's Mössbauer splittings were mostly 1.6 to 3 times too large."}, "notes": ["The gradients are for atoms at rest. Vzz is the tensor's principal value of largest size. A coupling is the size of eQVzz/h, for the isotope's tabulated quadrupole moment Q (Stone, IAEA, INDC(NDS)-0833, 2021). A site's number counts its element's sites in the structure's order.", "The remaining notes are on the crystal's structure and ground state.", "A real form can lie above another if it is made at high pressure or temperature. DFT can also misrank two forms, as r²SCAN puts rutile above anatase, and hcp Co above bcc.", "In a compound of low-spin Fe, Co or Ni without moments, the gap in r²SCAN+U can be too wide as well as too narrow."], "caution": "Some of these results are doubtful; see the notes after them.", "structure": {"cell": {"a": 8.787, "b": 2.898, "c": 10.268}, "sites": [["Ca", "4c", 0.2386, 0.25, 0.1638], ["Co", "4c", 0.0559, 0.25, 0.3884], ["Co", "4c", 0.0839, 0.25, 0.9024], ["O", "4c", 0.0809, 0.25, 0.5719], ["O", "4c", 0.3023, 0.25, 0.8454], ["O", "4c", 0.3861, 0.25, 0.5238], ["O", "4c", 0.4688, 0.25, 0.2878]], "relaxed_in": "r²SCAN+U (U = 2.3 eV on Co)", "starting_structure": "a calculated one from the Materials Project"}, "values": {"sites": {"Ca": {"Vzz_1e21_V_per_m2": 2.42, "asymmetry": 0.85, "isotope": "43Ca", "quadrupole_coupling_size_MHz": 2.39, "highest_NQR_line_MHz": 0.472}, "Co1": {"Vzz_1e21_V_per_m2": 1.18, "asymmetry": 0.39, "Vzz_axis": "along b", "isotope": "59Co", "quadrupole_coupling_size_MHz": 12.0, "highest_NQR_line_MHz": 2.54}, "Co2": {"Vzz_1e21_V_per_m2": -0.65, "asymmetry": 0.45, "Vzz_axis": "towards a neighbouring O", "isotope": "59Co", "quadrupole_coupling_size_MHz": 6.56, "highest_NQR_line_MHz": 1.38}, "O1": {"Vzz_1e21_V_per_m2": -4.18, "asymmetry": 0.11, "isotope": "17O", "quadrupole_coupling_size_MHz": 2.59, "highest_NQR_line_MHz": 0.774}, "O2": {"Vzz_1e21_V_per_m2": -7.59, "asymmetry": 0.38, "isotope": "17O", "quadrupole_coupling_size_MHz": 4.7, "highest_NQR_line_MHz": 1.37}, "O3": {"Vzz_1e21_V_per_m2": -4.38, "asymmetry": 0.21, "isotope": "17O", "quadrupole_coupling_size_MHz": 2.71, "highest_NQR_line_MHz": 0.807}, "O4": {"Vzz_1e21_V_per_m2": -10.7, "asymmetry": 0.34, "isotope": "17O", "quadrupole_coupling_size_MHz": 6.6, "highest_NQR_line_MHz": 1.94}}}, "ground_state": {"method": "r²SCAN+U", "program": "dft", "energy_above_hull_meV_per_atom": 39, "magnetic_order": "none"}, "notes_on_the_results": {"notes": ["By Löwdin's projections, Co1's d orbitals hold 7.27 electrons, and dxy + dx²−y² − (dxz + dyz)/2 − dz² is +0.08, with z along the axis of Vzz; Co2's d orbitals hold 7.27 electrons, and dxy + dx²−y² − (dxz + dyz)/2 − dz² is −0.03, with z along the axis of Vzz. These counts move charge from anions to cations, so they compare only between sites with like neighbours, and to about 0.03 electron. A positive imbalance makes Vzz more positive, but uneven p orbitals, which aren't counted, often outweigh it.", "Where the asymmetry is near 1, Vzz's sign and axis say little.", "The remaining notes are on the crystal's structure and ground state.", "The crystal lies 39 meV per atom above another structure of this formula, one from the Materials Project in space group Pmmn."]}, "run_times": {"this_property": ["r²SCAN+U single point with electric field gradients (28 atoms, 162 k-points): 17 s on 16 vCPUs (AMD EPYC).", "r²SCAN+U single point (28 atoms, 162 k-points): 20 s on 16 vCPUs (AMD EPYC).", "Together these used 9.9 vCPU-minutes."]}}